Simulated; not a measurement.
{"series": "On the (111) face of a bixbyite oxide, a metal atom takes 3 SCH₃", "what_changes": "the compound", "about": "These values are gathered from the members' own records, and the series may have further members that aren't given here. A pair of members is compared in the methods that have both. The methods disagree on it if two put it in opposite orders, each by more than any stated margin, and it's otherwise too close to tell if one is within that margin. Signs are counted likewise. A percentage is null where the mean size is within the margin. Agreement between methods doesn't show that they're right.", "quantities": [{"quantity": "the energy of the whole removal from this site, in eV", "methods_and_checks": ["A model of a step in thermal atomic layer etching. Materials and reagents are varied systematically, so this pair needn't be a known or workable etch. Each value is the energy of its equation's right side less the left, so a large positive one is a very unfavourable step. What isn't in square brackets is a gas. Each gas is the one written molecule, though some would condense or form dimers, as those of Al and Ga do strongly. Plane-wave PAW DFT, with no zero-point terms. Learned potentials proposed the structures, r²SCAN+rVV10 converged them, and any other method is a single point on those. RPBE has no dispersion term, so can put a state that dispersion binds, as it does a large adsorbed molecule, far too high. This sort missed our check against whether acetylacetone etches oxide powders continuously, a little or not at all, which tests only an order. Over 9 cases, the energy of an atom's whole removal from one flat face in r²SCAN+rVV10 put 7 of 20 like pairs (35%) in the measured order, where the mark was 75% and chance gives 50%. So these energies alone don't tell which oxides an acid etches. No other acid was tested. Split afterwards, 4 of 6 pairs of one valence were right, but only 3 of the other 14. The likely reason is that these energies lack the entropy of the gas that is used up, and so favour a metal that takes more ligands. With two or more ligands on the atom, one search alone can miss a far lower form. "], "members": [{"member": "In₂O₃", "note": "[surface] + 3 CH₃SH → [vacancy, 3 H] + In(SCH₃)₃.", "r²SCAN+rVV10": -0.44, "HSE06-D3(BJ)": -0.66, "rev-vdW-DF2": -0.53, "RPBE": -0.63, "ωB97M-V": -0.41}, {"member": "Y₂O₃", "note": "[surface] + 3 CH₃SH → [vacancy, 3 H] + Y(SCH₃)₃.", "r²SCAN+rVV10": 2.42, "HSE06-D3(BJ)": 2.37, "rev-vdW-DF2": 2.44, "RPBE": 2.01, "ωB97M-V": 2.67}], "agreement": {"margin": 0.03, "all methods but RPBE": {"on_each_member's_sign": {"agree": 2, "disagree": 0}, "on_each_pair's_order": {"agree": 1, "disagree": 0}}, "all methods": {"on_each_member's_sign": {"agree": 2, "disagree": 0}, "on_each_pair's_order": {"agree": 1, "disagree": 0}}, "HSE06-D3(BJ) against r²SCAN+rVV10": {"on_each_member's_sign": {"agree": 2, "disagree": 0}, "on_each_pair's_order": {"agree": 1, "disagree": 0}, "mean_difference": -0.135, "mean_absolute_difference_as_percent_of_the_mean_size": 9.4, "mean_absolute_difference_in_changes_between_members_as_percent_of_their_mean_size": 5.9}, "rev-vdW-DF2 against r²SCAN+rVV10": {"on_each_member's_sign": {"agree": 2, "disagree": 0}, "on_each_pair's_order": {"agree": 1, "disagree": 0}, "mean_difference": -0.035, "mean_absolute_difference_as_percent_of_the_mean_size": 3.8, "mean_absolute_difference_in_changes_between_members_as_percent_of_their_mean_size": 3.8}, "ωB97M-V against r²SCAN+rVV10": {"on_each_member's_sign": {"agree": 2, "disagree": 0}, "on_each_pair's_order": {"agree": 1, "disagree": 0}, "mean_difference": 0.14, "mean_absolute_difference_as_percent_of_the_mean_size": 9.8, "mean_absolute_difference_in_changes_between_members_as_percent_of_their_mean_size": 7.7}, "RPBE against r²SCAN+rVV10": {"on_each_member's_sign": {"agree": 2, "disagree": 0}, "on_each_pair's_order": {"agree": 1, "disagree": 0}, "mean_difference": -0.3, "mean_absolute_difference_as_percent_of_the_mean_size": 21.0, "mean_absolute_difference_in_changes_between_members_as_percent_of_their_mean_size": 7.7}}}, {"quantity": "the energy of the whole removal from the bulk crystal, in eV", "methods_and_checks": ["A model of a step in thermal atomic layer etching. Materials and reagents are varied systematically, so this pair needn't be a known or workable etch. Each value is the energy of its equation's right side less the left, so a large positive one is a very unfavourable step. What isn't in square brackets is a gas. Each gas is the one written molecule, though some would condense or form dimers, as those of Al and Ga do strongly. Plane-wave PAW DFT, with no zero-point terms. Learned potentials proposed the structures, r²SCAN+rVV10 converged them, and any other method is a single point on those. RPBE has no dispersion term, so can put a state that dispersion binds, as it does a large adsorbed molecule, far too high. This sort missed our check against whether acetylacetone etches oxide powders continuously, a little or not at all, which tests only an order. Over 9 cases, the energy of an atom's whole removal from one flat face in r²SCAN+rVV10 put 7 of 20 like pairs (35%) in the measured order, where the mark was 75% and chance gives 50%. So these energies alone don't tell which oxides an acid etches. No other acid was tested. Split afterwards, 4 of 6 pairs of one valence were right, but only 3 of the other 14. The likely reason is that these energies lack the entropy of the gas that is used up, and so favour a metal that takes more ligands. With two or more ligands on the atom, one search alone can miss a far lower form. "], "members": [{"member": "In₂O₃", "note": "[In's share of the crystal] + 3 CH₃SH → In(SCH₃)₃ + 1.5 H₂O.", "r²SCAN+rVV10": 0.8, "HSE06-D3(BJ)": 0.48, "rev-vdW-DF2": 0.39, "RPBE": -0.32, "ωB97M-V": 0.77}, {"member": "Y₂O₃", "note": "[Y's share of the crystal] + 3 CH₃SH → Y(SCH₃)₃ + 1.5 H₂O.", "r²SCAN+rVV10": 3.83, "HSE06-D3(BJ)": 3.77, "rev-vdW-DF2": 3.69, "RPBE": 2.89, "ωB97M-V": 4.05}], "agreement": {"margin": 0.03, "all methods but RPBE": {"on_each_member's_sign": {"agree": 2, "disagree": 0}, "on_each_pair's_order": {"agree": 1, "disagree": 0}}, "all methods": {"on_each_member's_sign": {"agree": 1, "disagree": 1}, "on_each_pair's_order": {"agree": 1, "disagree": 0}}, "HSE06-D3(BJ) against r²SCAN+rVV10": {"on_each_member's_sign": {"agree": 2, "disagree": 0}, "on_each_pair's_order": {"agree": 1, "disagree": 0}, "mean_difference": -0.19, "mean_absolute_difference_as_percent_of_the_mean_size": 8.2, "mean_absolute_difference_in_changes_between_members_as_percent_of_their_mean_size": 8.6}, "rev-vdW-DF2 against r²SCAN+rVV10": {"on_each_member's_sign": {"agree": 2, "disagree": 0}, "on_each_pair's_order": {"agree": 1, "disagree": 0}, "mean_difference": -0.275, "mean_absolute_difference_as_percent_of_the_mean_size": 11.9, "mean_absolute_difference_in_changes_between_members_as_percent_of_their_mean_size": 8.9}, "ωB97M-V against r²SCAN+rVV10": {"on_each_member's_sign": {"agree": 2, "disagree": 0}, "on_each_pair's_order": {"agree": 1, "disagree": 0}, "mean_difference": 0.095, "mean_absolute_difference_as_percent_of_the_mean_size": 5.4, "mean_absolute_difference_in_changes_between_members_as_percent_of_their_mean_size": 8.3}, "RPBE against r²SCAN+rVV10": {"on_each_member's_sign": {"agree": 1, "disagree": 1}, "on_each_pair's_order": {"agree": 1, "disagree": 0}, "mean_difference": -1.03, "mean_absolute_difference_as_percent_of_the_mean_size": 44.5, "mean_absolute_difference_in_changes_between_members_as_percent_of_their_mean_size": 5.9}}}]}